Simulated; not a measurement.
{"formula": "AgBr", "space_group": "Fm-3m", "property": "orbital make-up of the electronic states", "method": {"name": "r²SCAN, with Löwdin's projections of the states", "program": "our DFT code", "known_error": "In our tests on 61 crystals, our DFT code and VASP agreed within 0.05 eV on a centre and 1 point on a share nine times in ten, but another choice of orbitals often changes a share by 10 to 60% of itself, and typically moves a centre by 0.1 eV, or by 0.3 for an early metal's d and 0.7 for a metal's p."}, "notes": ["Our DFT code projects the states on free atoms' orbitals, made orthogonal by Löwdin's method, and our own script averages over energy, so counts and shares are approximate.", "A shell's centre is the mean energy of the middle 80% of its filled states, over all its element's atoms, and its marks are the means around their 10% and 90% points. Its count includes its share of the bonds, so a formally empty shell has one too.", "Energies are from the valence-band top, and states are counted down to −12 eV, or −17 for Br 4p. A shell may have gaps between its marks, so its centre is a mean and needn't be a level. Weight in a distant band can pull a mark far out, and the centre too.", "The shares of the highest filled and the lowest empty state are means over any states that are degenerate with them. Those within 0.3 eV can differ, since a flatter band nearby can outweigh that state.", "These states are calculated without spin–orbit coupling, which would split Br 4p.", "The remaining notes are on the crystal's structure and ground state.", "r²SCAN puts Cu's and Ag's filled d levels too high, so such a compound's gap is typically 1 to 2 eV too narrow, and can close."], "caution": "Some of these results are doubtful; see the notes after them.", "values": {"filled_shells": {"Ag 4d": {"electrons_per_atom": 9.9, "centre_eV": -2.51, "lower_mark_eV": -3.9, "upper_mark_eV": -1.2}, "Br 4p": {"electrons_per_atom": 5.5, "centre_eV": -2.96, "lower_mark_eV": -4.5, "upper_mark_eV": -0.6}}, "shares_within_0.3_eV_of_the_valence_band_top_percent": {"Br 4p": 57, "Ag 4d": 42, "the rest": 1}, "shares_within_0.3_eV_of_the_conduction_band_bottom_percent": {"Br 4p": 5, "the rest": 95}, "shares_of_the_highest_filled_state_percent": {"Br 4p": 58, "Ag 4d": 42}, "shares_of_the_lowest_empty_state_percent": {"the rest": 100}}, "structure": {"cell": {"a": 5.785}, "sites": [["Ag", "4a", 0, 0, 0], ["Br", "4b", 0.5, 0.5, 0.5]], "relaxed_in": "r²SCAN", "starting_structure": "a calculated one from the Materials Project"}, "ground_state": {"method": "r²SCAN", "program": "our DFT code", "energy_above_hull_meV_per_atom": 0, "magnetic_order": "none"}, "notes_on_the_results": {"notes": ["The rest of the states lies in shells that aren't named, such as most elements' outer s, or in no orbital, as between the atoms. At the conduction-band bottom it is so large that the named shells are a poor description. Most metals' empty p shells aren't projected on, so their neighbours' counts and shares take in part of that weight.", "The remaining notes are on the crystal's structure and ground state.", "The crystal's relaxation began in space group P2_1/m with 4 atoms in the primitive cell, and ended within 0.03 Å of the higher symmetry of space group Fm-3m."]}, "run_times": {"this_property": ["Our DFT code, r²SCAN single point with density of states (2 atoms, 8×8×8 k-mesh, 17×17×17 k-mesh for the density of states): 4 s on 4 vCPUs (AMD EPYC)."]}}